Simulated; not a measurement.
{"formula": "Zn2SnGeAs4", "space_group": "I-4", "property": "surface energy and band edges", "of": {"face": "(1 0 1)", "terminations": ["As, with Zn at 0.74 Å beneath it as cut", "Zn, with As at 0.56 Å and Ge at 1.29 Å beneath it as cut"]}, "method": {"name": "r²SCAN on a slab, with HSE06 for the band edges that are marked so", "program": "dft", "known_error": "We haven't tested such a face's values against measurement."}, "notes": ["The surface stress is rough: in our test on one face of a metal, it went from 0.8 to 1.9 N/m with the mesh and the thickness.", "The cut breaks 8.1 Zn–As (2.45 to 2.47 Å) and 2.7 Ge–As (2.45 Å) bonds per nm², for the two new faces together.", "The slab's two sides differ, so its energy and stress are their means, and any pair of numbers is in the order of the terminations.", "The slab is bare and stoichiometric. A learned potential (PET-OMat) chose its cut and starting positions, from which r²SCAN relaxed it, with its middle held. A reconstruction may have been missed.", "The values leave out spin–orbit coupling."], "caution": "Some of these results are doubtful; see the notes after them.", "structure": {"cell": {"a": 5.768, "c": 11.494}, "sites": [["Zn", "2a", 0, 0, 0], ["Zn", "2c", 0, 0.5, 0.25], ["Sn", "2b", 0, 0, 0.5], ["Ge", "2d", 0, 0.5, 0.75], ["As", "8g", 0.236, 0.2392, 0.8698]], "relaxed_in": "r²SCAN", "starting_structure": "a calculated one from the Open Quantum Materials Database", "slab": {"atoms": 32, "thickness_A": 20.6, "surface_cell": {"a": 5.77, "b": 7.05, "gamma": 114.2}}}, "values": {"mean_surface_energy_J_per_m2": 0.84, "ionisation_energy_eV": null, "electron_affinity_eV": null, "mean_tensile_surface_stress_averaged_over_directions_N_per_m": 1.2, "outer_atoms_move_out_from_slab_middle_A": [{"As": -0.18}, {"Zn": -0.78}]}, "ground_state": {"method": "r²SCAN", "program": "dft", "energy_above_hull_meV_per_atom": 6, "magnetic_order": "none"}, "notes_on_the_results": {"notes": ["Once relaxed, the slab seems to have an electric field inside, which tilts its levels from one face to the other. So its levels are unreliable, and aren't given as values.", "The slab has no gap, because its faces have states of their own or charge passes between them. Moments or a larger reconstruction could open a gap and lower the energy.", "Another cut of this face gives 0.81 J/m², as the mean of its two sides.", "The remaining notes are on the crystal's structure and ground state.", "In r²SCAN, a gap as narrow as this crystal's is often half the real one, or less."]}, "run_times": {"this_property": ["The learned potential PET-OMat, first guess at the structure, which DFT may not use (8 atoms): 10 s on 4 vCPUs (AMD EPYC).", "The learned potential PET-OMat, screening and relaxations of candidate slabs, 3 runs (at most 128 atoms): from 65 s (1 face) to 4.3 min (14 faces) on 16 vCPUs (AMD EPYC), summing to 6.8 min.", "r²SCAN single point, 29 runs: from 12 s (16 atoms, 96 k-points) to 5.5 min (64 atoms, 48 k-points, cell with vacuum) on 16 vCPUs (AMD EPYC), summing to 46 min.", "r²SCAN single point, 3 runs: from 18 s (8 atoms, 144 k-points) to 46 s (24 atoms, 9 k-points, cell with vacuum) on 4 vCPUs (AMD EPYC), summing to 83 s.", "r²SCAN relaxation in a fixed cell, 10 runs (cell with vacuum): from 44 s (24 atoms, 16 k-points, 7 steps) to 6.2 min (64 atoms, 24 k-points, 7 steps) on 16 vCPUs (AMD EPYC), summing to 24 min.", "r²SCAN single point with band energies, 2 runs (cell with vacuum): 80 s (40 atoms, 16 k-points, bands at 20 k-points) and 4.0 min (64 atoms, 15 k-points, bands at 22 k-points) on 16 vCPUs (AMD EPYC).", "r²SCAN single point with band energies, 2 runs (8 atoms, bands at 1 k-point): 8 s (5×5×5 k-mesh) and 9 s (75 k-points) on 4 vCPUs (AMD EPYC).", "HSE06 single point with band energies (8 atoms, 75 k-points, bands at 3 k-points): 36 s on 16 vCPUs (AMD EPYC).", "HSE06 single point, 4 runs (cell with vacuum): from 11 min (24 atoms, 9 k-points) to 79 min (48 atoms, 6 k-points) on 16 vCPUs (AMD EPYC), summing to 3.0 h.", "Together these used 70 vCPU-hours.", "These runs were for 5 cuts of its faces together."]}}